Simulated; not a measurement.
{"formula": "MnNbVO6", "space_group": "Cm", "property": "band gap", "method": {"name": "HSE06, without phonons or spin–orbit coupling", "program": "dft", "known_error": "In our tests on 44 magnetic insulators of 3d metals, HSE06 missed the measured gap, mostly an edge of absorption, by 0.7 eV on average, and was usually too wide."}, "notes": ["Whether the gap is direct is judged in the zone of the magnetic cell, which is twice as large as the crystal's primitive cell and folds its bands.", "The remaining notes are on the crystal's structure and ground state.", "r²SCAN+U can choose the wrong magnetic order, or give one to a crystal that really has none."], "values": {"band_gap_eV": 2.39, "gap_type": "indirect", "least_direct_gap_eV": 2.5, "sizes_of_the_largest_moments_within_atomic_spheres_μB": {"Mn": 4.15, "V": 0.11}}, "structure": {"cell": {"a": 9.576, "b": 3.645, "c": 6.77, "beta": 114.39}, "sites": [["Mn", "2a", 0, 0, 0], ["Nb", "2a", 0.1835, 0, 0.6362], ["V", "2a", 0.8145, 0, 0.3481], ["O", "2a", 0.0184, 0, 0.7059], ["O", "2a", 0.3053, 0, 0.4169], ["O", "2a", 0.3506, 0, 0.8943], ["O", "2a", 0.663, 0, 0.1104], ["O", "2a", 0.6942, 0, 0.5458], ["O", "2a", 0.9713, 0, 0.2912]], "relaxed_in": "r²SCAN+U (U = 1.7 eV on Mn and 1 eV on V)", "starting_structure": "a calculated one from the Open Quantum Materials Database"}, "ground_state": {"method": "r²SCAN+U", "program": "dft", "energy_above_hull_meV_per_atom": 36, "band_gap_eV": 1.44, "magnetic_order": "antiferromagnetic"}, "run_times": {"this_property": ["HSE06 single point with band energies (18 atoms, 54 k-points, bands at 7 k-points, spin-polarised): 67 s on 16 vCPUs (AMD EPYC)."]}}